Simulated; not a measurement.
{"material": "Fe(110) on ZrN(110) (rock salt structure)", "family": "metal films on conducting carbides and nitrides", "design": {"metal": "Fe(110)", "substrate": "ZrN(110)"}, "interface": "Fe(110) on ZrN(110) (rock salt structure)", "metal_structure": "bcc", "model": "A clean film on a clean face, at 0 K. It is strained to a common cell with at least six of its atoms to a layer, and never to a smaller one or a multiple of that, even where the two lattices match, so it usually meets the face at many different sites. The work of adhesion is the work to part them, or twice the metal's surface energy if that is less. The contact angle follows from it by the Young–Dupré equation.", "method": "r²SCAN+rVV10 with PAW at 450 eV, in the DFT code. The learned potential PET-MAD searched for the face's reconstruction and the film's placing, and DFT relaxed the lowest that it found, with the ceramic's lower half held and the film's outer layers rigid. There is no dipole correction. Each material's crystal and surface energy, and an insulator's band edges, were calculated once beforehand, and aren't among this design's timed runs.", "check_against_measurements": {"summary": "The work of adhesion was compared with published wetting, mostly read at second hand (Samsonov 1980, Xiao 1996, Nicholas 1998, Frage 2002, and others). Nearly all is of liquid drops, whose works were divided by 0.78, the median ratio of the liquids' measured tensions to the calculated surface energies. Only six pairs on these crystals were scored, too few for a verdict. Changes between Ag, Cu, Co and Ni on TiN were 0.89 J/m² off, against 1.68 for predicting none. The one change of substrate was 2.7 J/m² off, against a single doubtful angle for Co on ZrN, so the least change is supported only for a change of metal. On TiN and TiC, Ag, Cu, Co and Sn came out 0.5 to 1.2 J/m² too high. Pairs that reacted in the laboratory or were disputed were left out, though some are allowed here, such as Co on TiC. The angle was not scored, and the height is unchecked. Those six are all on the rock salt structure. Two that were found later, Cu on Mo₂C and Ag on Ti₂SnC, were missed by 0.1 and 0.2 J/m². The second was calculated to wet fully, so its value is just twice silver's surface energy. The other structures are unchecked, as are films of Sb, Bi and compounds.", "properties": {"work of adhesion": {"bar": "missed, with an error in a change of 1.30 J/m² where at most 0.45 was allowed, on 4 independent changes where 8 were needed", "least_change_taken_as_resolved": "1.5 J/m²"}}}, "warnings": ["PET-MAD has no spin and distorts iron films, so this placing is little better than random. A defect left in the film can lower the work by about 0.25 J/m².", "The pair was screened for reactions by a potential with no spin, which can miss this metal's."], "work_of_adhesion_J_per_m2": 3.84, "work_to_part_J_per_m2": 3.84, "work_to_part_before_sides_relax_J_per_m2": 4.35, "work_to_part_by_PET_MAD_J_per_m2": 4.21, "given_back_as_sides_relax_J_per_m2": {"film": 0.42, "ceramic": 0.09}, "contact_angle_degrees": 69, "metal_surface_energy_J_per_m2": 2.84, "ceramic_surface_energy_mean_of_both_faces_J_per_m2": 3.06, "first_layer_above_highest_ceramic_atom_angstrom": 2.13, "first_layer_to_nearest_ceramic_atom": {"Fe–Zr": {"least_angstrom": 2.49, "mean_angstrom": 2.85, "film_atoms": 8, "film_atoms_near_the_least": 4, "near_means_within_angstrom": 0.35}, "Fe–N": {"least_angstrom": 1.99, "mean_angstrom": 2.79, "film_atoms": 8, "film_atoms_near_the_least": 4, "near_means_within_angstrom": 0.35}}, "in_the_top_angstrom_of_a_cell_of_the_bare_face": "1 N and 1 Zr", "area_angstrom2": 44.4, "film_principal_strains": [-0.0181, -0.0181], "angle_as_laid_between_film_shortest_in_plane_bond_and_face_shortest_repeat_degrees": 0.0, "k_mesh": [5, 3, 1], "structure_relaxed_by_PET_MAD": {"cell_angstrom": [[3.237, 4.577, 0.0], [-6.473, 4.577, 0.0], [0.0, 0.0, 26.718]], "elements": ["Zr", "Zr", "Zr", "N", "N", "N", "Zr", "Zr", "Zr", "N", "N", "N", "Zr", "Zr", "Zr", "N", "N", "N", "Zr", "Zr", "Zr", "N", "N", "N", "Zr", "Zr", "Zr", "N", "N", "N", "Zr", "Zr", "Zr", "N", "N", "N", "Fe", "Fe", "Fe", "Fe", "Fe", "Fe", "Fe", "Fe", "Fe", "Fe", "Fe", "Fe", "Fe", "Fe", "Fe", "Fe", "Fe", "Fe", "Fe", "Fe", "Fe", "Fe", "Fe", "Fe", "Fe", "Fe", "Fe", "Fe", "Fe", "Fe", "Fe", "Fe"], "positions_angstrom": [[-1.617, 6.868, 5.529], [1.619, 2.29, 5.529], [-1.617, 2.29, 5.529], [-1.617, 4.578, 5.5], [-4.854, 4.578, 5.5], [1.619, 4.578, 5.5], [-3.235, 4.578, 6.931], [-6.472, 4.578, 6.931], [0.001, 4.578, 6.931], [-3.236, 6.867, 6.994], [0.001, 2.29, 6.994], [-3.236, 2.29, 6.994], [-1.618, 6.866, 8.634], [1.618, 2.289, 8.634], [-1.618, 2.289, 8.634], [-1.618, 4.577, 8.634], [-4.855, 4.577, 8.634], [1.618, 4.577, 8.634], [-3.24, 4.583, 10.249], [-0.005, 0.001, 10.256], [-0.001, 4.579, 10.263], [-3.239, 6.868, 10.311], [-0.014, 2.29, 10.292], [-3.225, 2.291, 10.288], [-1.606, 6.872, 11.928], [-4.879, 6.87, 11.936], [-1.627, 2.284, 11.927], [-1.622, 4.583, 11.902], [-4.842, 4.58, 11.912], [1.604, 4.57, 11.926], [-3.222, 4.612, 13.524], [0.01, -0.026, 13.501], [-0.04, 4.581, 13.559], [-3.235, 6.875, 13.348], [-0.041, 2.295, 13.504], [-3.215, 2.295, 13.51], [-0.794, 6.91, 15.31], [0.416, 4.728, 15.914], [-3.702, 9.298, 15.846], [-3.29, 6.898, 15.294], [-1.998, 4.721, 15.728], [1.605, 6.827, 14.778], [-5.744, 6.86, 15.324], [-1.291, 9.304, 15.727], [0.27, 7.831, 17.25], [1.491, 5.842, 17.39], [-2.568, 10.35, 17.416], [-2.161, 7.811, 17.229], [-0.97, 5.789, 17.411], [-0.543, 3.224, 17.219], [-4.574, 7.771, 17.256], [-3.375, 5.754, 17.375], [-0.83, 7.203, 19.199], [-0.02, 4.914, 19.199], [-4.066, 9.491, 19.199], [-3.257, 7.203, 19.199], [-2.448, 4.914, 19.199], [1.598, 7.203, 19.199], [-5.684, 7.203, 19.199], [-1.639, 9.491, 19.199], [-0.02, 8.347, 21.218], [0.789, 6.058, 21.218], [-3.257, 10.636, 21.218], [-2.448, 8.347, 21.218], [-1.639, 6.058, 21.218], [-0.83, 3.77, 21.218], [-4.875, 8.347, 21.218], [-4.066, 6.058, 21.218]]}, "structure_relaxed_by_DFT": {"cell_angstrom": [[3.237, 4.577, 0.0], [-6.473, 4.577, 0.0], [0.0, 0.0, 26.718]], "elements": ["Zr", "Zr", "Zr", "N", "N", "N", "Zr", "Zr", "Zr", "N", "N", "N", "Zr", "Zr", "Zr", "N", "N", "N", "Zr", "Zr", "Zr", "N", "N", "N", "Zr", "Zr", "Zr", "N", "N", "N", "Zr", "Zr", "Zr", "N", "N", "N", "Fe", "Fe", "Fe", "Fe", "Fe", "Fe", "Fe", "Fe", "Fe", "Fe", "Fe", "Fe", "Fe", "Fe", "Fe", "Fe", "Fe", "Fe", "Fe", "Fe", "Fe", "Fe", "Fe", "Fe", "Fe", "Fe", "Fe", "Fe", "Fe", "Fe", "Fe", "Fe"], "positions_angstrom": [[-1.617, 6.868, 5.529], [1.619, 2.29, 5.529], [-1.617, 2.29, 5.529], [-1.617, 4.578, 5.5], [-4.854, 4.578, 5.5], [1.619, 4.578, 5.5], [-3.235, 4.578, 6.931], [-6.472, 4.578, 6.931], [0.001, 4.578, 6.931], [-3.236, 6.867, 6.994], [0.001, 2.29, 6.994], [-3.236, 2.29, 6.994], [-1.618, 6.866, 8.634], [1.618, 2.289, 8.634], [-1.618, 2.289, 8.634], [-1.618, 4.577, 8.634], [-4.855, 4.577, 8.634], [1.618, 4.577, 8.634], [-3.232, 4.575, 10.268], [-0.002, -0.004, 10.27], [0.002, 4.574, 10.283], [-3.236, 6.863, 10.271], [-0.003, 2.286, 10.264], [-3.23, 2.286, 10.264], [-1.61, 6.856, 11.908], [-4.859, 6.865, 11.912], [-1.615, 2.282, 11.922], [-1.63, 4.571, 11.893], [-4.85, 4.572, 11.893], [1.634, 4.572, 11.894], [-3.244, 4.578, 13.445], [0.018, -0.02, 13.448], [0.001, 4.573, 13.449], [-3.233, 6.858, 13.377], [-0.015, 2.285, 13.45], [-3.212, 2.272, 13.439], [-0.701, 6.848, 15.362], [0.09, 4.561, 15.939], [-4.021, 9.125, 15.86], [-3.155, 6.851, 15.364], [-2.279, 4.574, 15.835], [1.705, 6.85, 15.155], [-5.607, 6.85, 15.356], [-1.545, 9.135, 15.775], [0.055, 7.966, 17.705], [0.964, 5.738, 17.732], [-3.083, 10.291, 17.71], [-2.364, 7.963, 17.697], [-1.476, 5.729, 17.72], [-0.758, 3.364, 17.73], [-4.793, 7.942, 17.723], [-3.903, 5.708, 17.697], [-0.692, 6.826, 19.764], [0.118, 4.537, 19.764], [-3.928, 9.115, 19.764], [-3.119, 6.826, 19.764], [-2.31, 4.537, 19.764], [1.736, 6.826, 19.764], [-5.546, 6.826, 19.764], [-1.501, 9.115, 19.764], [0.118, 7.97, 21.782], [0.927, 5.682, 21.782], [-3.119, 10.259, 21.782], [-2.31, 7.97, 21.782], [-1.501, 5.682, 21.782], [-0.692, 3.393, 21.782], [-4.737, 7.97, 21.782], [-3.928, 5.682, 21.782]]}, "run_times": ["search of a film's placings with PET-MAD (68 atoms): 60 s on 16 vCPUs (Intel Xeon).", "r²SCAN+rVV10 relaxation of a slab, 5 runs (32 to 68 atoms): 35 to 1,421 s each on 16 vCPUs (AMD EPYC, Intel Xeon)."]}